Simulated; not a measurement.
{"formula": "TiTa2Si", "space_group": "Cmcm", "property": "Bader charges", "method": {"name": "r²SCAN, with Bader's analysis of the density", "program": "our DFT code", "known_error": "In our tests on over 100 crystals, our DFT code's and VASP's mean charges of an element differed by 0.01 e in the median, and by about 0.3 e at most, in perchlorates, where our DFT code's match a calculation with all the electrons."}, "notes": ["A Bader charge is not an oxidation state: in a salt it's usually smaller, and in an alloy it also counts how the atoms share the space.", "Our own script averages the atoms' charges, and gives any maximum of the density on a bond between two like atoms of a non-metal or metalloid to those atoms.", "Electrons between the atoms, as in an electride, count as an atom's unless the density has a maximum there.", "The values leave out spin–orbit coupling."], "structure": {"cell": {"a": 3.457, "b": 9.706, "c": 8.026}, "sites": [["Ti", "4c", 0, 0.0506, 0.25], ["Ta", "8f", 0, 0.3608, 0.0468], ["Si", "4c", 0, 0.7591, 0.25]], "relaxed_in": "r²SCAN", "starting_structure": "a calculated one from the Alexandria database"}, "values": {"mean_charges_e": {"Ti": 1.21, "Ta": 0.21, "Si": -1.64}, "mean_basin_volumes_Å3": {"Ti": 11.4, "Ta": 18.6, "Si": 18.7}}, "ground_state": {"method": "r²SCAN", "program": "our DFT code", "energy_above_hull_meV_per_atom": 98, "magnetic_order": "none"}, "run_times": {"this_property": ["Our DFT code, r²SCAN single point with Bader charges (8 atoms, 648 k-points): 41 s on 4 vCPUs (Intel Xeon)."]}}